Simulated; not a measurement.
{"title": "Later ligand exchange, on amorphous InGaZnO₄ with 6.9 OH per nm²: first SiMe₂(NMe₂)₂ binds at O–H and loses NMe₂ as HNMe₂; and in this step the grafted group loses NMe₂ as HNMe₂ to another O–H", "sort": "later ligand exchange", "process": "Steps of this sort occur in an inhibitor's adsorption for area-selective deposition. These molecules and this surface are one of many combinations that were calculated for comparison, and need not be a working process.", "equation": "O–H* + O–SiMe₂(NMe₂)* → (O)₂SiMe₂* + HNMe₂", "notation": "A star marks what is bound to the surface. The atoms before a grafted atom count the surface's hydrogens that its ligands have taken, and it may be bonded to more. Me is methyl and NMe₂ is dimethylamido.", "surface": "amorphous InGaZnO₄ with 6.9 OH per nm², carrying the product of O–H* + SiMe₂(NMe₂)₂ → O–SiMe₂(NMe₂)* + HNMe₂. Its Si atom is bonded to one O of the face's own", "molecules": ["SiMe₂(NMe₂)₂, bis(dimethylamino)dimethylsilane", "HNMe₂, dimethylamine"], "series": [{"series": "on several surfaces: first SiMe₂(NMe₂)₂ binds at X–H and loses NMe₂ as HNMe₂; and in this step the grafted group loses NMe₂ as HNMe₂ to another X–H", "what_changes": "the surface", "here": "amorphous InGaZnO₄ with 6.9 OH per nm²"}, {"series": "on amorphous InGaZnO₄ with 6.9 OH per nm²: first a precursor of Si binds at O–H and loses NMe₂ as HNMe₂; and in this step the grafted group loses NMe₂ as HNMe₂ to another O–H", "what_changes": "the rest of the precursor", "here": "SiMe₂(NMe₂)₂"}, {"series": "on amorphous InGaZnO₄ with 6.9 OH per nm²: SiMe₂(NMe₂)₂ loses one NMe₂ after another, the first as it arrives from the gas", "what_changes": "the number of ligands already lost", "here": 1}], "method": {"slab": "The slab was cut from a glass that the learned potential PET-MAD-S 1.6 quenched from the melt, and that r²SCAN+rVV10 relaxed to zero stress. Its lower part is held, and carries three split water molecules. That potential placed the water, and annealed the slab, and r²SCAN+rVV10 then chose among several forms. This is one patch of 1.2 nm² of one glass, whose sites differ from each other and from other patches'. For this record DFT relaxed all but the 49 held atoms of the slab's 122 (Ga₁₂In₁₂Zn₁₂SiC₄H₂₅NO₅₅), in a periodic cell of 10.83 by 10.76 Å at 88° (1.16 nm²) that is 30 Å high.", "dft": "Plane-wave PAW DFT in our DFT code, with a cutoff of 540 eV (around which the plane waves fade out), the Γ point alone, Gaussian smearing of 0.01 eV and a dipole correction. Each gas is one molecule in a box, at the same cutoff. Structures were converged on r²SCAN+rVV10's own forces, to 0.03 eV/Å unless a doubt says otherwise, by our optimiser, in which a learned potential only chooses the next point. Each energy is then a single point with a search for lower electronic states, magnetic ones included. The values in HSE06-D3(BJ), rev-vdW-DF2, RPBE and ωB97M-V are such single points on r²SCAN+rVV10's structures, and not those methods' own minima or saddles. RPBE has no dispersion term, so can put a state that dispersion binds, as it does a large adsorbed molecule, far too high.", "search": "Paths were searched with the potential PET-MAD (PET-MAD-S 1.6, learned from r²SCAN without spin), with D3(BJ) added. From 11 choices of reacting atoms it relaxed 224 poses with the bonds half made, tried to climb from 32 of them to saddles, and drove the bonds from 20 other starts, and found 36 paths, repeats included. The choices were of these sorts: at an OH bonded to one Ga and one In, with that group's own hydrogen; at an OH bonded to one Ga, with that group's own hydrogen; at an OH bonded to two Zn, with that group's own hydrogen; at an OH bonded to two Zn, with the proton of a neighbour, an OH bonded to one Ga; at an OH bonded to one Ga and one In, with the proton of a neighbour, an OH bonded to one Ga and one In; at an OH bonded to one Ga, with the proton of a neighbour, an OH bonded to two Zn; at an O atom bonded to two Ga and one Zn, with the proton of a neighbour, an OH bonded to one Ga; at an O atom bonded to two Ga and one In, with the proton of a neighbour, an OH bonded to one Ga and one In. A second learned potential made 173 further searches for saddles. 8 of the lowest paths were then tried in DFT. The record gives one that runs downhill from the gas if there is one, and otherwise the lowest, preferring those without side reactions. Each saddle has a negative curvature in DFT, and was followed down on both sides. A lower path, or another reaction altogether, may exist.", "zero_point_terms": "They are harmonic, from the vibrations of 11 atoms at and around the reacting bonds, with all the others held. Each is for r²SCAN+rVV10's own states, and needn't suit a method whose value is between others. None is given for a value whose free molecule isn't wholly among those atoms.", "warnings": "The optimiser's points go through the program's interface for dynamics, which can warn of a trajectory's energy whenever the search jumps to an unrelated structure. A real change of electronic state at a given structure shows against its single point, and is then listed as a doubt."}, "known_errors": ["This sort of step missed our check against measurements. Against 4 measured apparent activation energies, of silanes with silica's OH and of water with Al–CH₃, with zero-point terms added, r²SCAN+rVV10 was off by 0.27 eV on average (31% of their mean size), and too low in 2. On the same structures the error was 0.26 eV (30%) in HSE06-D3(BJ), 0.28 eV (33%) in rev-vdW-DF2, 0.48 eV (56%) in RPBE. Of 5 differences over 0.3 eV between those cases, r²SCAN+rVV10 had the right sign in 3, and was off by 0.45 eV (55%) on average. One reference was measured in supercritical CO₂, and one is our slope through two measured rates. No barrier of a metal precursor, or on a nitride, was checked. As a rough test of energies, one molecule's ligand exchanges in r²SCAN+rVV10 released this share of a whole cycle's measured heat, which includes the film's condensation: 72% for Al₂O₃.", "In 97 random steps of this kind, searched with one potential, a second search with twice the tries found a path more than 0.1 eV lower, or one with no barrier, in 16, where barriers averaged 0.9 eV. Three slower ones hadn't ended, and neither search can find a mechanism that wasn't among its routes.", "On our structures, mostly of non-metals, VASP's single points repeated 133 of r²SCAN+rVV10's barriers to 0.008 eV on average (1% of their mean size), and 159 reaction energies to 0.012 eV (1%). A finer k-mesh moved such values by under 0.01 eV on average (under 1%), and by 0.17 eV at most.", "Energies are electronic ones, extrapolated to no smearing, with no zero-point, thermal or entropy terms and no spin–orbit coupling. They hold for this slab and coverage, and the slab's size wasn't varied for this case."], "doubts": ["Some of these results are doubtful; see the notes after them."], "reacting_bonds": {"site_and_mechanism": "at an OH bonded to one Ga and one In, with that group's own hydrogen", "bonds_to_form": ["H104–N115", "Si105–O76"], "bonds_to_break": ["O76–H104"], "bonds_free_to_break_or_stay": ["Si105–N115"]}, "outcome": "One saddle was found on the path. The path's largest rise is from the surface before the step to the products apart.", "values": [{"quantity": "barrier, for a part of the step", "definition": "The energy of the saddle less that of the surface before the step.", "eV": {"r²SCAN+rVV10": 1.15, "HSE06-D3(BJ)": 1.25, "rev-vdW-DF2": 1.07, "RPBE": 1.48, "ωB97M-V": 1.1}, "agreement": "The slab's 4 methods with dispersion span 0.18 eV, or 16% of r²SCAN+rVV10's value.", "zero_point_term_to_add_eV": {"r²SCAN+rVV10": 0.04}}, {"quantity": "reverse barrier, for a part of the step", "definition": "The energy of the saddle less that of the path's end.", "eV": {"r²SCAN+rVV10": 0.34, "HSE06-D3(BJ)": 0.45, "rev-vdW-DF2": 0.2, "RPBE": 0.34, "ωB97M-V": 0.31}, "agreement": "The slab's 4 methods with dispersion span 0.25 eV, or 74% of r²SCAN+rVV10's value.", "zero_point_term_to_add_eV": {"r²SCAN+rVV10": 0.0}}, {"quantity": "largest rise", "definition": "Each method's own largest rise from one state to a later one, between the reactants and the products, among the states that it calculated. In r²SCAN+rVV10 it's from the surface before the step to the products apart.", "eV": {"r²SCAN+rVV10": 1.19, "HSE06-D3(BJ)": 1.25, "rev-vdW-DF2": 1.08, "RPBE": 1.48, "ωB97M-V": 1.17}, "agreement": "The slab's 4 methods with dispersion span 0.17 eV, or 14% of r²SCAN+rVV10's value."}, {"quantity": "reaction energy", "definition": "The energy of the products apart less that of the surface before the step. It's negative where the step releases energy. The surface after was relaxed from this path's end, and may not be in its lowest form.", "eV": {"r²SCAN+rVV10": 1.19, "HSE06-D3(BJ)": 1.12, "rev-vdW-DF2": 1.08, "RPBE": 0.29, "ωB97M-V": 1.17}, "agreement": "The slab's 4 methods with dispersion agree on the sign, and span 0.11 eV, or 9% of r²SCAN+rVV10's value. RPBE, without dispersion, has the same sign as r²SCAN+rVV10."}, {"quantity": "reaction energy to the lowest product found", "definition": "The same equation's energy, to the lowest product of a separate search over sites and conformers, which a learned potential proposed and DFT relaxed. No path to that product was calculated. This case's series take this value. Its route or site, before it relaxed: at an OH bonded to one Ga, with that group's own hydrogen. In it O97 is bonded to Si105 and Ga83; Si105 is bonded to O97, O66, C110 and C106.", "eV": {"r²SCAN+rVV10": 0.2, "HSE06-D3(BJ)": 0.22, "rev-vdW-DF2": 0.25, "RPBE": -0.47, "ωB97M-V": 0.2}, "agreement": "The slab's 4 methods with dispersion agree on the sign, and span 0.05 eV, or 25% of r²SCAN+rVV10's value. RPBE, without dispersion, has the opposite sign to r²SCAN+rVV10."}, {"quantity": "reaction energy before anything leaves", "definition": "The energy of the path's end less that of the surface before the step.", "eV": {"r²SCAN+rVV10": 0.81, "HSE06-D3(BJ)": 0.8, "rev-vdW-DF2": 0.87, "RPBE": 1.14, "ωB97M-V": 0.79}, "agreement": "The slab's 4 methods with dispersion agree on the sign, and span 0.08 eV, or 10% of r²SCAN+rVV10's value. RPBE, without dispersion, has the same sign as r²SCAN+rVV10.", "zero_point_term_to_add_eV": {"r²SCAN+rVV10": 0.04}}, {"quantity": "desorption energy of what leaves", "definition": "The energy of the products apart less that of the path's end. It includes the surface's relaxation afterwards, and no barrier to it was searched for.", "eV": {"r²SCAN+rVV10": 0.38, "HSE06-D3(BJ)": 0.32, "rev-vdW-DF2": 0.2, "RPBE": -0.85, "ωB97M-V": 0.38}, "agreement": "The slab's 4 methods with dispersion agree on the sign, and span 0.18 eV, or 47% of r²SCAN+rVV10's value. RPBE, without dispersion, has the opposite sign to r²SCAN+rVV10."}], "notes": ["Where two minima follow each other on the path, the saddle between them wasn't located. They can differ in conformation or in bonding.", "No rate is given, since the barrier or the vibrations that were calculated don't support one."], "states": {"about": "All of these are r²SCAN+rVV10's, unless a key names another method. An atom's number is its place in the cell, and a bonded neighbour is any atom within about 1.3 times the sum of the covalent radii, which at a saddle can be a mere contact. Energies count from the surface before the step, with any arriving gas far away. An imaginary wavenumber is from DFT's curvature along a direction that the optimiser's model gave, so its size is a lower limit. Stiff vibrations are the harmonic ones above 1300 cm⁻¹, of the atoms around the reacting bonds alone. A slab's gap and edges are those of the whole thin slab at its k-points, surface states and underside included, so they aren't the material's own. Where a molecule has no bound empty level, its LUMO is a state of its box. The dipole is the whole cell's, and is positive where its positive end is on top.", "in_order": [{"state": "the surface before the step", "is": "a minimum", "energy_eV": 0.0, "lengths_Å": {"H104–N115": 1.63, "Si105–O76": 3.67, "O76–H104": 1.03, "Si105–N115": 1.78}, "stiff_vibrations_per_cm": [1315, 2578], "bonded_neighbours_Å": {"O76": "H104 1.03, Ga65 1.85, In63 2.15", "H104": "O76 1.03", "Si105": "O66 1.62, N115 1.78, C106 1.85, C110 1.86", "N115": "C114 1.46, C116 1.47, Si105 1.78"}, "bader_charges_e": {"O76": -1.31, "H104": 0.62, "Si105": 3.11, "N115": -1.46}, "gap_eV": {"r²SCAN+rVV10": 1.89, "HSE06-D3(BJ)": 3.03}, "band_edges_from_the_vacuum_eV": {"r²SCAN+rVV10": {"highest_filled": -5.5, "lowest_empty": -3.61}, "HSE06-D3(BJ)": {"highest_filled": -6.32, "lowest_empty": -3.29}}, "dipole_e_Å": -0.11}, {"state": "the path's start", "is": "a minimum", "energy_eV": 0.0, "lengths_Å": {"H104–N115": 1.62, "Si105–O76": 3.67, "O76–H104": 1.03, "Si105–N115": 1.78}}, {"state": "intermediate 1", "is": "a minimum", "energy_eV": 0.4, "lengths_Å": {"H104–N115": 1.05, "Si105–O76": 3.67, "O76–H104": 2.7, "Si105–N115": 1.9}}, {"state": "the saddle", "is": "a saddle", "energy_eV": 1.15, "lengths_Å": {"H104–N115": 1.03, "Si105–O76": 2.14, "O76–H104": 2.44, "Si105–N115": 2.05}, "angles_deg": {"O76–H104–N115": 86, "Si105–N115–H104": 101, "H104–O76–Si105": 65, "N115–Si105–O76": 76}, "imaginary_wavenumber_per_cm": 92, "stiff_vibrations_per_cm": [1465, 3306], "bonded_neighbours_Å": {"O76": "Ga65 1.83, Si105 2.14, In63 2.16", "H104": "N115 1.03", "Si105": "O66 1.67, O76 2.14, C110 1.87, C106 1.88, N115 2.05", "N115": "H104 1.03, C114 1.48, C116 1.48, Si105 2.05"}, "bader_charges_e": {"O76": -1.35, "H104": 0.44, "Si105": 3.04, "N115": -1.22}, "gap_eV": {"r²SCAN+rVV10": 1.97, "HSE06-D3(BJ)": 3.09}, "dipole_e_Å": -0.04}, {"state": "the path's end", "is": "a minimum", "energy_eV": 0.81, "lengths_Å": {"H104–N115": 1.01, "Si105–O76": 1.7, "O76–H104": 3.27, "Si105–N115": 3.47}, "stiff_vibrations_per_cm": [1508, 3496], "bonded_neighbours_Å": {"O76": "Si105 1.70, Ga65 1.84, In63 2.36", "H104": "N115 1.01", "Si105": "O66 1.64, O76 1.70, C106 1.84, C110 1.85", "N115": "H104 1.01, C116 1.44, C114 1.45"}, "bader_charges_e": {"O76": -1.5, "H104": 0.37, "Si105": 3.15, "N115": -1.06}, "gap_eV": {"r²SCAN+rVV10": 1.28, "HSE06-D3(BJ)": 2.32}, "dipole_e_Å": -0.45, "other_bonds_since_the_reactants": "Ga58–O67 formed, and Ga51–O68 and Zn75–O100 parted"}, {"state": "the surface after the step", "is": "a minimum", "lengths_Å": {"Si105–O76": 1.69}, "bonded_neighbours_Å": {"O76": "Si105 1.69, Ga65 1.84, In63 2.38", "Si105": "O66 1.64, O76 1.69, C106 1.85, C110 1.86"}, "bader_charges_e": {"O76": -1.51, "Si105": 3.14}, "gap_eV": {"r²SCAN+rVV10": 2.15, "HSE06-D3(BJ)": 3.29}, "band_edges_from_the_vacuum_eV": {"r²SCAN+rVV10": {"highest_filled": -6.21, "lowest_empty": -4.06}, "HSE06-D3(BJ)": {"highest_filled": -7.04, "lowest_empty": -3.74}}, "dipole_e_Å": -0.41, "other_bonds_since_the_reactants": "Ga58–O67 formed, and Ga51–O68 and Zn75–O100 parted"}, {"state": "the leaving gas", "is": "a molecule of C₂H₇N", "lengths_Å": {"H104–N115": 1.01}, "stiff_vibrations_per_cm": [1477, 3517], "bonded_neighbours_Å": {"H104": "N115 1.01", "N115": "H104 1.01, C114 1.45, C116 1.45"}, "bader_charges_e": {"H104": 0.34, "N115": -1.03}, "homo_lumo_gap_eV": {"r²SCAN+rVV10": 5.15, "HSE06-D3(BJ)": 5.61}}]}, "structures": {"about": "Positions in Å of the reacting groups and the atoms that hold them, with the vacuum along +z. The slab is periodic in its plane, so two bonded atoms may be printed a cell apart. The minima and saddles are r²SCAN+rVV10's.", "the path's start": "In63 1.65 2.61 16.11; Ga65 4.74 3.22 14.74; O66 7.31 5.40 17.61; O76 3.72 3.13 16.28; H104 4.23 3.49 17.09; Si105 5.77 5.57 18.09; C106 4.71 6.35 16.78; C110 5.69 6.58 19.66; C114 6.06 2.85 18.62; N115 5.11 3.94 18.38; C116 4.00 3.90 19.34; H117 5.53 1.89 18.56; H118 6.53 2.91 19.61; H119 6.84 2.86 17.86; H120 4.34 4.01 20.37; H121 3.48 2.93 19.25; H122 3.28 4.68 19.11", "the saddle": "In63 2.02 2.77 16.09; Ga65 4.74 3.30 14.67; O66 7.03 5.23 17.36; O76 4.05 3.45 16.36; H104 6.23 2.44 16.78; Si105 5.45 4.70 17.38; C106 4.73 6.06 16.29; C110 4.67 4.93 19.06; C114 7.50 2.73 18.34; N115 6.15 2.81 17.74; C116 5.24 1.93 18.50; H117 7.76 1.69 18.50; H118 7.50 3.26 19.30; H119 8.23 3.20 17.69; H120 5.17 2.29 19.53; H121 5.63 0.91 18.52; H122 4.25 1.93 18.05", "the path's end": "In63 2.07 2.93 16.21; Ga65 4.84 3.40 14.65; O66 6.66 5.26 16.69; O76 4.26 3.81 16.35; H104 6.79 1.85 17.00; Si105 5.10 5.04 17.17; C106 4.14 6.55 16.73; C110 4.97 4.69 18.99; C114 8.14 2.48 18.41; N115 6.81 2.13 17.97; C116 6.17 1.15 18.82; H117 8.83 1.63 18.50; H118 8.08 2.95 19.40; H119 8.58 3.21 17.73; H120 6.00 1.58 19.81; H121 6.76 0.23 18.97; H122 5.19 0.90 18.41"}, "notes_on_the_results": {"doubts": ["O76–H104 parted between the path's start and intermediate 1, where no saddle was located, so the saddles given are those of other parts of the step.", "Intermediate 1 lies 0.40 eV above the path's start. No path up to it was converged, so a higher saddle may lie there.", "By the path's end, Ga58–O67 formed too. The equation doesn't show that, and the energies include it.", "By the surface after the step, Ga51–O68 parted too. The equation doesn't show that, and the energies include it.", "The step draws O66 and O76, which are to hold Si105, from 4.5 to 2.8 Å apart. Its energies include any strain of that, and may be far lower at a closer pair.", "This path's product lies 1.0 eV above the lowest that was found in r²SCAN+rVV10, so the rise to it is this path's alone, and the step's may be far lower."]}, "run_times": ["search for the lowest product with the learned potential PET-MAD and D3(BJ), 2 runs (122 to 132 atoms): 555 to 679 s each on 16 vCPUs (AMD EPYC, Intel Xeon).", "first guesses at the step's saddles with the learned potential PET-MAD and D3(BJ), 2 runs (122 to 132 atoms): 464 to 558 s each on 16 vCPUs (Intel Xeon).", "relaxations with a learned potential, and not DFT, 2 runs (112 to 122 atoms): 10 to 39 s each on one shared H100.", "checks of the proposed structures with the learned potential PET-MAD and D3(BJ), 3 runs (122 to 132 atoms): 90 to 206 s each on 8 vCPUs (AMD EPYC, Intel Xeon).", "r²SCAN+rVV10 relaxation in our DFT code, with the learned potential PET-MAD choosing the steps, 9 runs (105 to 122 atoms): 49 to 88 s each on 16 vCPUs (AMD EPYC, Intel Xeon).", "r²SCAN+rVV10 single point in our DFT code, with a search for lower electronic states, 13 runs (105 to 122 atoms): 55 to 167 s each on 16 vCPUs (AMD EPYC, Intel Xeon).", "r²SCAN+rVV10 relaxation of a molecule in our DFT code, with the learned potential PET-MAD choosing the steps, 3 runs (10 to 27 atoms): 17 to 67 s each on 8 vCPUs (AMD EPYC, Intel Xeon).", "r²SCAN+rVV10 single point of a molecule in our DFT code, with a search for lower electronic states, 3 runs (10 to 27 atoms): 19 to 72 s each on 8 vCPUs (AMD EPYC, Intel Xeon).", "search for the step's paths with the learned potential PET-MAD and D3(BJ) (122 atoms): 6,187 s on 16 vCPUs (AMD EPYC).", "searches for saddles and their ends with a learned potential, and not DFT, 3 runs (122 atoms): 28 to 341 s each on one shared H100.", "turning groups about their bonds, with no energies: 2 s on 4 vCPUs (Intel Xeon).", "r²SCAN+rVV10 search for saddles and their ends in our DFT code, with the learned potential PET-MAD choosing the steps (122 atoms): 1,912 s on 16 vCPUs (Intel Xeon).", "rev-vdW-DF2 single point in our DFT code, with a search for lower electronic states, 2 runs (112 to 122 atoms): 56 to 139 s each on 16 vCPUs (Intel Xeon, Intel Xeon 6975P-C).", "RPBE single point in our DFT code, with a search for lower electronic states, 2 runs (112 to 122 atoms): 49 to 78 s each on 16 vCPUs (Intel Xeon).", "HSE06-D3(BJ) single point in our DFT code, with a search for lower electronic states, 2 runs (112 to 122 atoms): 19 to 22 s each on one H100.", "ωB97M-V single point in our DFT code, with a search for lower electronic states, 2 runs (112 to 122 atoms): 27 to 31 s each on one H100.", "rev-vdW-DF2 single point of a molecule in our DFT code, with a search for lower electronic states (10 atoms): 17 s on 8 vCPUs (AMD EPYC).", "RPBE single point of a molecule in our DFT code, with a search for lower electronic states (10 atoms): 12 s on 8 vCPUs (AMD EPYC).", "HSE06-D3(BJ) single point of a molecule in our DFT code, with a search for lower electronic states (10 atoms): 20 s on 8 vCPUs (AMD EPYC).", "ωB97M-V single point of a molecule in our DFT code, with a search for lower electronic states (10 atoms): 58 s on 8 vCPUs (AMD EPYC).", "rev-vdW-DF2 single points on 3 structures in our DFT code, with a search for lower electronic states (122 atoms): 268 s on 16 vCPUs (Intel Xeon).", "RPBE single points on 3 structures in our DFT code, with a search for lower electronic states (122 atoms): 232 s on 16 vCPUs (Intel Xeon).", "HSE06-D3(BJ) single points on 3 structures in our DFT code, with a search for lower electronic states (122 atoms): 50 s on one H100.", "ωB97M-V single points on 3 structures in our DFT code, with a search for lower electronic states (122 atoms): 115 s on one H100.", "r²SCAN+rVV10 force constants by finite differences in our DFT code, 4 runs (112 to 122 atoms): 298 to 784 s each on 16 vCPUs (AMD EPYC, Intel Xeon).", "r²SCAN+rVV10 force constants by finite differences in our DFT code (10 atoms): 70 s on 8 vCPUs (AMD EPYC)."]}